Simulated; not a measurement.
{"formula": "Rb3CeF6", "space_group": "Fm-3m", "property": "band gap and magnetic moments under pressure", "method": {"name": "r²SCAN+U (U = 1 eV on Ce), from cells of slightly less and more volume with the shape and atoms relaxed, at 0 K", "program": "dft", "known_error": "In our tests of r²SCAN on nine mostly stiff crystals without moments, the gap's dE/d ln V was on average 1.0 eV from the measured one and its dE/dP 7 meV per GPa, though a soft crystal's error per GPa can be many times that, and those tests say nothing of a magnet's slopes."}, "notes": ["The remaining notes are on the crystal's structure and ground state.", "A real form can lie above another if it is made at high pressure or temperature. DFT can also misrank two forms, as r²SCAN puts rutile above anatase, and hcp Co above bcc.", "In our tests on UO₂, CeO₂ and CeF₃, the gap in r²SCAN+U was about 1 to 3 eV too narrow (against the measured gaps in Chen and Kaltsoyannis, J. Phys. Chem. C 126, 11426, 2022; Lukens et al., Chemical Science, 2023; and Itoh et al., Journal of Luminescence, 2009).", "r²SCAN+U can choose the wrong magnetic order, or give one to a crystal that really has none."], "caution": "Some of these results are doubtful; see the notes after them.", "values": {"gap_slope_with_pressure_meV_per_GPa": -7.0, "gap_slope_with_log_volume_eV": 0.2, "least_direct_gap_slope_with_log_volume_eV": 0.19, "log_moment_slope_with_log_volume": 0.0, "hydrostatic_bulk_modulus_GPa": 29.4}, "structure": {"cell": {"a": 9.819}, "sites": [["Rb", "4a", 0, 0, 0], ["Rb", "8c", 0.25, 0.25, 0.25], ["Ce", "4b", 0.5, 0.5, 0.5], ["F", "24e", 0.2679, 0, 0]], "relaxed_in": "r²SCAN+U (U = 1 eV on Ce)", "starting_structure": "a calculated one from the Materials Project"}, "ground_state": {"method": "r²SCAN+U", "program": "dft", "energy_above_hull_meV_per_atom": 106, "band_gap_eV": 1.34, "magnetic_order": "ferromagnetic", "kind_of_order_is_decided_in_this_method": false}, "notes_on_the_results": {"notes": ["With 2% less and more volume (steps of 0.02 in ln V), and the shape and atoms relaxed, in the same magnetic order, the pressure changes by +0.62 and −0.55 GPa, which is a bulk modulus of 29.4 GPa.", "The r²SCAN+U gap changes by −5 meV when squeezed and by +3 meV when stretched, so dE/d ln V is 0.20 eV and dE/dP is −7.0 meV per GPa.", "The gap stays direct, so the least direct gap has nearly the same slope.", "The integral of the spin density's size, which is 0.11 μB per atom, changes by +0.01% when squeezed and by 0.00% when stretched, so d ln m/d ln V is 0.00. The net moment doesn't change.", "A small strain leads to a lower energy, so the structure may be unstable, and these results are for it with its symmetry kept.", "A slope of under 1 eV in the volume is within the method's error, so even its sign is unsure.", "The remaining notes are on the crystal's structure and ground state.", "Another structure of this formula, one from Alexandria in space group P2_1/c, lies 80 meV per atom below the crystal.", "The magnetic order is undecided, since the lowest states are too close to rank with confidence."]}, "run_times": {"this_property": ["r²SCAN+U relaxation in a fixed cell, 3 runs (10 atoms, 6×6×6 k-mesh, spin-polarised): from 21 s (3 steps) to 36 s (4 steps) on 16 vCPUs (AMD EPYC), summing to 87 s.", "r²SCAN+U single point with band energies, 3 runs (10 atoms, 6×6×6 k-mesh, bands at 23 k-points, spin-polarised): 32 to 39 s each on 4 vCPUs (AMD EPYC), summing to 1.8 min.", "Together these used 30 vCPU-minutes."]}}